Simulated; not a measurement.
{"formula": "BaAg2In9", "space_group": "P6/mmm", "property": "electric field gradients and quadrupole couplings", "method": {"name": "r²SCAN", "program": "dft", "known_error": "In our tests on 74 crystals, 83 quadrupole couplings of various elements lay typically 10% from the measured ones, and within 25% four times in five, though small ones can be far off."}, "notes": ["Spin–orbit coupling is left out, which can move the gradients at and beside In. In our tests it moved some heavy elements' by next to nothing, and Bi's in Bi₂Se₃ by over half."], "caution": "Some of these results are doubtful; see the notes after them.", "values": {"sites": null}, "structure": {"cell": {"a": 9.293, "c": 4.374}, "sites": [["Ba", "1a", 0, 0, 0], ["Ag", "2c", "1/3", "2/3", 0], ["In", "3f", 0.5, 0, 0], ["In", "6m", 0.201, 0.402, 0.5]], "relaxed_in": "r²SCAN", "starting_structure": "a calculated one from the Alexandria database"}, "ground_state": {"method": "r²SCAN", "program": "dft", "energy_above_hull_meV_per_atom": 117, "magnetic_order": "none"}, "notes_on_the_results": {"notes": ["The gradients are for atoms at rest. Vzz is the tensor's principal value of largest size, in 10²¹ V/m², and η its asymmetry. C_Q is the size of eQVzz/h, for ¹¹⁵In, which has spin 9/2 and Q = +772 mb (Stone, IAEA, INDC(NDS)-0833, 2021). A site's number counts its element's sites in the structure's order. None is given as a value, since a gradient at In didn't settle.", "At In1, Vzz = −14.0 at right angles to c (towards a neighbouring Ag) and η = 0.40, so ¹¹⁵In has C_Q = 261 MHz and its highest NQR line at 42.9 MHz.", "The gradient at In2 didn't settle, since its Vzz of about +0.43 changes by 0.36 on a coarser mesh of k-points.", "By Löwdin's projections, In1's p orbital along the axis of Vzz holds 0.81 electrons, and the two across it 0.60 each on average. These counts move charge from anions to cations, so they compare only between sites with like neighbours, and to about 0.03 electron. In our tests such counts followed large changes of a gradient, but not always those of about 10%.", "Vzz at other sites: Ba +1.11, Ag +1.23.", "At another element's site that isn't called unsure, a coarser mesh of k-points may change the gradient by up to a quarter, or by 0.04 × 10²¹ V/m² where it is small.", "The remaining notes are on the crystal's structure and ground state.", "Another structure of this formula, one from Alexandria in space group I4_1/amd, lies 43 meV per atom below the crystal."]}, "run_times": {"this_property": ["r²SCAN single point with electric field gradients (12 atoms, 735 k-points): 14 s on 16 vCPUs (Intel Xeon).", "r²SCAN single point with electric field gradients (12 atoms, 297 k-points): 42 s on 4 vCPUs (Intel Xeon).", "r²SCAN single point (12 atoms, 297 k-points): 41 s on 4 vCPUs (Intel Xeon).", "Together these used 9.3 vCPU-minutes."]}}